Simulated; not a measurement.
{"formula": "MgCdS2", "space_group": "Cm", "property": "Raman spectrum", "method": {"name": "harmonic modes at Γ, from force constants, Born charges and Raman tensors by perturbation theory in r²SCAN, with Placzek's formula for a powder's areas at 532 nm and 300 K, off resonance", "program": "The DFT code, with our own scripts for the modes, their symmetries and their areas", "known_error": "In our tests on 40 insulators, half of 110 measured Raman lines were met within 1.4%, and nine in ten within 7%; the line of largest area was the one that is measured strongest in 8 of 10 crystals (whose spectra we took from memory), and no efficiency was set against a measured one."}, "notes": ["Strongest means of largest area. Widths aren't calculated, and a narrow line may stand taller.", "Only a few kinds of bond are examined in naming a mode's motion, so it may also stretch others.", "Stability away from Γ wasn't calculated.", "The remaining notes are on the crystal's structure and ground state.", "The gap in r²SCAN is typically 20 to 30% too narrow, by our tests."], "caution": "Some of these results are doubtful; see the notes after them.", "structure": {"cell": {"a": 13.527, "b": 4.083, "c": 7.053, "beta": 100.11}, "sites": [["Mg", "2a", 0, 0, 0], ["Mg", "2a", 0.2528, 0, 0.754], ["Cd", "2a", 0.5027, 0, 0.5044], ["Cd", "2a", 0.7496, 0, 0.2451], ["S", "2a", 0.0692, 0, 0.7013], ["S", "2a", 0.3116, 0, 0.4454], ["S", "2a", 0.5583, 0, 0.178], ["S", "2a", 0.816, 0, 0.9287]], "relaxed_in": "r²SCAN", "starting_structure": "a calculated one from the Alexandria database"}, "values": {"lines_allowed_by_symmetry": 21, "strongest_line_cm-1": 80, "strongest_line_percent_of_area": 41, "strongest_line_efficiency_1e-9_per_cm_per_sr": 100, "total_efficiency_1e-9_per_cm_per_sr": 250, "lines": [{"frequency_cm-1": 47, "symmetry": "A″", "area_percent_of_strongest": null, "kinetic_energy_and_motion": "Cd 83%, S 16%"}, {"frequency_cm-1": 53, "symmetry": "A′", "area_percent_of_strongest": 7, "kinetic_energy_and_motion": "Cd 70%, S 22%"}, {"frequency_cm-1": 80, "symmetry": "A″", "area_percent_of_strongest": 100, "kinetic_energy_and_motion": "S 40%, Mg 32%, Cd 28%"}, {"frequency_cm-1": 89, "symmetry": "A′", "area_percent_of_strongest": 19, "kinetic_energy_and_motion": "Cd 79%"}, {"frequency_cm-1": 98, "symmetry": "A″", "area_percent_of_strongest": 3, "kinetic_energy_and_motion": "S 52%, Mg 45%"}, {"frequency_cm-1": 108, "symmetry": "A′", "area_percent_of_strongest": 46, "kinetic_energy_and_motion": "S 38%, Mg 33%, Cd 29%"}, {"frequency_cm-1": 174, "symmetry": "A′", "area_percent_of_strongest": 7, "kinetic_energy_and_motion": "Cd 43%, S 36%, Mg 21%"}, {"frequency_cm-1": 196, "symmetry": "A′", "area_percent_of_strongest": 6, "kinetic_energy_and_motion": "S 45%, Cd 29%, Mg 26%"}, {"frequency_cm-1": 231, "symmetry": "A′", "area_percent_of_strongest": 7, "kinetic_energy_and_motion": "S 57%, Mg 28%; stretches Cd–S"}, {"frequency_cm-1": 246, "symmetry": "A″", "area_percent_of_strongest": 3, "kinetic_energy_and_motion": "S 83%, Cd 16%; stretches Cd–S"}, {"frequency_cm-1": 253, "symmetry": "A′", "area_percent_of_strongest": 7, "kinetic_energy_and_motion": "S 84%; stretches Cd–S"}, {"frequency_cm-1": 253, "symmetry": "A″", "area_percent_of_strongest": 4, "kinetic_energy_and_motion": "S 85%; stretches Cd–S"}, {"frequency_cm-1": 273, "symmetry": "A′", "area_percent_of_strongest": 7, "kinetic_energy_and_motion": "S 88%; stretches Cd–S"}, {"frequency_cm-1": 273, "symmetry": "A′", "area_percent_of_strongest": 13, "kinetic_energy_and_motion": "S 87%; stretches Cd–S"}, {"frequency_cm-1": 294, "symmetry": "A′", "area_percent_of_strongest": 4, "kinetic_energy_and_motion": "S 95%; stretches Cd–S"}, {"frequency_cm-1": 331, "symmetry": "A′", "area_percent_of_strongest": "<1", "kinetic_energy_and_motion": "Mg 62%, S 38%; stretches Mg–S"}, {"frequency_cm-1": 332, "symmetry": "A″", "area_percent_of_strongest": 2, "kinetic_energy_and_motion": "Mg 54%, S 46%; stretches Mg–S"}, {"frequency_cm-1": 335, "symmetry": "A′", "area_percent_of_strongest": 2, "kinetic_energy_and_motion": "Mg 59%, S 41%; stretches Mg–S"}, {"frequency_cm-1": 340, "symmetry": "A″", "area_percent_of_strongest": "<1", "kinetic_energy_and_motion": "Mg 55%, S 45%; stretches Mg–S"}, {"frequency_cm-1": 342, "symmetry": "A′", "area_percent_of_strongest": 3, "kinetic_energy_and_motion": "Mg 58%, S 42%; stretches Mg–S"}, {"frequency_cm-1": 347, "symmetry": "A′", "area_percent_of_strongest": 1, "kinetic_energy_and_motion": "Mg 52%, S 48%; stretches Mg–S"}], "optical_modes_by_where_symmetry_allows_them": {"Raman and infrared": "14A′ + 7A″"}, "mean_electronic_permittivity": 4.51}, "ground_state": {"method": "r²SCAN", "program": "dft", "energy_above_hull_meV_per_atom": 17, "magnetic_order": "none"}, "notes_on_the_results": {"notes": ["Its lines under 50 cm⁻¹ aren't counted among the strongest, in the shares or in the efficiencies. They lie close to the laser's own line, and their areas go nearly as the inverse square of an unsure frequency. As calculated, and in percent of the strongest line above 50 cm⁻¹, the area is 4 at 47 cm⁻¹.", "In the vibration at 80 cm⁻¹, with the largest move of an atom taken as 0.1 Å, the first-order changes of length include −0.02 to +0.02 Å for Cd–S (2.54 to 2.55 Å long).", "For the three strongest lines above 50 cm⁻¹, the sites with at least 15% of the kinetic energy are: S3 (21%), Mg1 (18%), S4 (17%) and Cd1 (16%) in the A″ line at 80 cm⁻¹; S1 (19%), S4 (19%), Mg1 (18%), Cd1 (15%) and Mg2 (15%) in the A′ line at 108 cm⁻¹; Cd2 (40%) and Cd1 (39%) in the A′ line at 89 cm⁻¹. An element's sites are numbered in the structure's order.", "With a least direct gap of only 2.60 eV in r²SCAN, the Raman strengths are rough, and in our test a gap of 1.2 eV gave ZnO the wrong strongest line. They grow fast as a gap narrows, so any error in the gap shows in them, and a laser of 2.33 eV that is near the real gap, or above it, gives other strengths, by resonance.", "Polar modes are given at their transverse frequencies, with only the Raman area that is scattered within about 15 cm⁻¹ of those. Their longitudinal and oblique waves scatter at other frequencies, up to 394 cm⁻¹, and are left out of the lines, the total and the shares."]}, "run_times": {"this_property": ["r²SCAN DFPT Γ-point phonons, permittivity and Born charges with their ground state (8 atoms, 80 k-points, further k-points of its own for the field's response): 37 s on 16 vCPUs (AMD EPYC).", "r²SCAN DFPT Raman tensors and χ⁽²⁾ with their ground state (8 atoms, 144 k-points, 320-point k-mesh for the density and further k-points of its own for the field's response): 3.5 min on 16 vCPUs (AMD EPYC).", "Together these used 65 vCPU-minutes."]}}